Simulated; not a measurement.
{"formula": "SrFeGe2", "space_group": "P2_1/m", "property": "Bader charges", "method": {"name": "r²SCAN, with Bader's analysis of the density", "program": "our DFT code", "known_error": "In our tests on over 100 crystals, our DFT code's and VASP's mean charges of an element differed by 0.01 e in the median, and by about 0.3 e at most, in perchlorates, where our DFT code's match a calculation with all the electrons."}, "notes": ["Sites are numbered by element in the order of the structure's list, and are given only where an element's atoms differ by 0.05 e or more.", "A Bader charge is not an oxidation state: in a salt it's usually smaller, and in an alloy it also counts how the atoms share the space.", "Our own script averages the atoms' charges, and gives any maximum of the density on a bond between two like atoms of a non-metal or metalloid to those atoms.", "Electrons between the atoms, as in an electride, count as an atom's unless the density has a maximum there.", "The remaining notes are on the crystal's structure and ground state.", "r²SCAN puts the magnetic metals Cr, Fe and Co too low in energy beside many of their compounds, so one that has been made can seem unstable, most of all where that element is among its competing phases.", "r²SCAN can give a metal moments that are too large, or that the real one lacks, and can choose the wrong order."], "values": {"mean_charges_e": {"Sr": 1.35, "Fe": 0.2, "Ge": -0.78}, "charges_of_unlike_sites_e": {"Ge1": -0.88, "Ge2": -0.67}, "mean_basin_volumes_Å3": {"Sr": 18.8, "Fe": 15.6, "Ge": 24.6}}, "structure": {"cell": {"a": 4.716, "b": 4.078, "c": 8.87, "beta": 101.24}, "sites": [["Sr", "2e", 0.0766, 0.25, 0.1984], ["Fe", "2e", 0.3843, 0.25, 0.6233], ["Ge", "2e", 0.4715, 0.25, 0.9112], ["Ge", "2e", 0.8233, 0.25, 0.5152]], "relaxed_in": "r²SCAN", "starting_structure": "a calculated one from the Alexandria database"}, "ground_state": {"method": "r²SCAN", "program": "our DFT code", "energy_above_hull_meV_per_atom": 116, "magnetic_order": "antiferromagnetic"}, "run_times": {"this_property": ["Our DFT code, r²SCAN single point with Bader charges (16 atoms, 252 k-points, spin-polarised): 75 s on 16 vCPUs (Intel Xeon)."]}}